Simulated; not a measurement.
{"formula": "Cr2Ti3V(PO4)6", "space_group": "P1", "property": "electric field gradients and quadrupole couplings", "method": {"name": "r²SCAN+U (U = 1 eV on Cr, 1.4 eV on Ti and 1 eV on V)", "program": "dft", "known_error": "In our tests on 74 crystals, none a known magnet or with a U, 83 quadrupole couplings lay typically 10% from the measured ones, but small ones can be far off, and in four salts with nearly degenerate d orbitals Fe's Mössbauer splittings were mostly 1.6 to 3 times too large."}, "notes": ["The gradients are for atoms at rest. Vzz is the tensor's principal value of largest size. A coupling is the size of eQVzz/h, for the isotope's tabulated quadrupole moment Q (Stone, IAEA, INDC(NDS)-0833, 2021). A site's number counts its element's sites in the structure's order.", "The gradients are those of the magnetic state, whose order, uneven filling of the orbitals or slight distortion can give a site a gradient or an asymmetry that the structure's symmetry forbids. Where it makes a site's atoms differ, the largest is given. An NQR line leaves out the hyperfine field of that order, which would split it.", "The remaining notes are on the crystal's structure and ground state.", "In our tests on oxides, the gap in r²SCAN with a U missed measured ones by 0.5 eV on average, and was about as often too wide as too narrow.", "r²SCAN+U can choose the wrong magnetic order, or give one to a crystal that really has none.", "With a U, an order of the d orbitals can distort a crystal far more than it really does."], "caution": "Some of these results are doubtful; see the notes after them.", "structure": {"cell": {"a": 8.438, "b": 8.452, "c": 8.61, "alpha": 118.25, "beta": 91.67, "gamma": 119.09}, "sites": [["Cr", "1a", 0, 0, 0], ["Cr", "1a", 0.4971, 0.0002, 0.4999], ["Ti", "1a", 0.1375, 0.7146, 0.8584], ["Ti", "1a", 0.3534, 0.2955, 0.6479], ["Ti", "1a", 0.6427, 0.7072, 0.3529], ["V", "1a", 0.8591, 0.2839, 0.1389], ["P", "1a", 0.0442, 0.7938, 0.2545], ["P", "1a", 0.2495, 0.5169, 0.4633], ["P", "1a", 0.4531, 0.2119, 0.963], ["P", "1a", 0.5486, 0.7935, 0.0381], ["P", "1a", 0.7423, 0.48, 0.5309], ["P", "1a", 0.95, 0.2049, 0.7476], ["O", "1a", 0.0078, 0.5759, 0.1897], ["O", "1a", 0.0476, 0.8303, 0.0948], ["O", "1a", 0.0892, 0.3352, 0.2734], ["O", "1a", 0.1112, 0.1914, 0.6764], ["O", "1a", 0.1949, 0.6385, 0.6192], ["O", "1a", 0.2404, 0.9746, 0.4173], ["O", "1a", 0.2574, 0.0418, 0.954], ["O", "1a", 0.3204, 0.4029, 0.5113], ["O", "1a", 0.3908, 0.8234, 0.0077], ["O", "1a", 0.4119, 0.6885, 0.436], ["O", "1a", 0.4264, 0.1872, 0.7737], ["O", "1a", 0.4965, 0.5695, 0.8767], ["O", "1a", 0.5048, 0.4361, 0.1228], ["O", "1a", 0.5726, 0.8168, 0.2268], ["O", "1a", 0.5801, 0.3094, 0.5598], ["O", "1a", 0.6117, 0.182, 0.991], ["O", "1a", 0.6702, 0.595, 0.4855], ["O", "1a", 0.745, 0.9641, 0.0482], ["O", "1a", 0.7538, 0.0229, 0.5844], ["O", "1a", 0.7936, 0.3574, 0.3729], ["O", "1a", 0.8854, 0.8124, 0.3268], ["O", "1a", 0.9029, 0.661, 0.7203], ["O", "1a", 0.9495, 0.1693, 0.9074], ["O", "1a", 0.9818, 0.4206, 0.8112]], "relaxed_in": "r²SCAN+U (U = 1 eV on Cr, 1.4 eV on Ti and 1 eV on V)", "starting_structure": "a calculated one from the Materials Project"}, "values": {"sites": {"Cr1": {"Vzz_1e21_V_per_m2": -8.75, "asymmetry": 0.43, "isotope": "53Cr", "quadrupole_coupling_size_MHz": 31.7, "highest_NQR_line_MHz": 16.3}, "Cr2": {"Vzz_1e21_V_per_m2": -8.0, "asymmetry": 0.59, "isotope": "53Cr", "quadrupole_coupling_size_MHz": 29.0, "highest_NQR_line_MHz": 15.3}, "Ti1": {"Vzz_1e21_V_per_m2": -7.79, "asymmetry": 0.27, "isotope": "49Ti", "quadrupole_coupling_size_MHz": 46.5, "highest_NQR_line_MHz": 9.89}, "Ti2": {"Vzz_1e21_V_per_m2": -3.03, "asymmetry": 0.83, "isotope": "49Ti", "quadrupole_coupling_size_MHz": 18.1, "highest_NQR_line_MHz": 3.6}, "Ti3": {"Vzz_1e21_V_per_m2": -3.17, "asymmetry": 0.49, "isotope": "49Ti", "quadrupole_coupling_size_MHz": 18.9, "highest_NQR_line_MHz": 3.95}, "V": {"Vzz_1e21_V_per_m2": -6.29, "asymmetry": 0.99, "isotope": "51V", "quadrupole_coupling_size_MHz": 7.91, "highest_NQR_line_MHz": 1.52}, "P1": {"Vzz_1e21_V_per_m2": -1.89, "asymmetry": 0.6}, "P2": {"Vzz_1e21_V_per_m2": -2.63, "asymmetry": 0.18}, "P3": {"Vzz_1e21_V_per_m2": -1.91, "asymmetry": 0.72}, "P4": {"Vzz_1e21_V_per_m2": -1.87, "asymmetry": 0.77}, "P5": {"Vzz_1e21_V_per_m2": -2.92, "asymmetry": 0.27}, "P6": {"Vzz_1e21_V_per_m2": -1.98, "asymmetry": 0.53}, "O1": {"Vzz_1e21_V_per_m2": 9.83, "asymmetry": 0.16, "isotope": "17O", "quadrupole_coupling_size_MHz": 6.08, "highest_NQR_line_MHz": 1.82}, "O2": {"Vzz_1e21_V_per_m2": 9.73, "asymmetry": 0.52, "isotope": "17O", "quadrupole_coupling_size_MHz": 6.02, "highest_NQR_line_MHz": 1.72}, "O3": {"Vzz_1e21_V_per_m2": 9.34, "asymmetry": 0.33, "isotope": "17O", "quadrupole_coupling_size_MHz": 5.78, "highest_NQR_line_MHz": 1.7}, "O4": {"Vzz_1e21_V_per_m2": 9.79, "asymmetry": 0.06, "isotope": "17O", "quadrupole_coupling_size_MHz": 6.06, "highest_NQR_line_MHz": 1.82}, "O5": {"Vzz_1e21_V_per_m2": 9.39, "asymmetry": 0.06, "isotope": "17O", "quadrupole_coupling_size_MHz": 5.81, "highest_NQR_line_MHz": 1.74}, "O6": {"Vzz_1e21_V_per_m2": 9.57, "asymmetry": 0.73, "isotope": "17O", "quadrupole_coupling_size_MHz": 5.92, "highest_NQR_line_MHz": 1.64}, "O7": {"Vzz_1e21_V_per_m2": 9.67, "asymmetry": 0.55, "isotope": "17O", "quadrupole_coupling_size_MHz": 5.98, "highest_NQR_line_MHz": 1.7}, "O8": {"Vzz_1e21_V_per_m2": 9.53, "asymmetry": 0.04, "isotope": "17O", "quadrupole_coupling_size_MHz": 5.9, "highest_NQR_line_MHz": 1.77}, "O9": {"Vzz_1e21_V_per_m2": 9.38, "asymmetry": 0.02, "isotope": "17O", "quadrupole_coupling_size_MHz": 5.81, "highest_NQR_line_MHz": 1.74}, "O10": {"Vzz_1e21_V_per_m2": 9.53, "asymmetry": 0.74, "isotope": "17O", "quadrupole_coupling_size_MHz": 5.9, "highest_NQR_line_MHz": 1.63}, "O11": {"Vzz_1e21_V_per_m2": 9.41, "asymmetry": 0.41, "isotope": "17O", "quadrupole_coupling_size_MHz": 5.83, "highest_NQR_line_MHz": 1.7}, "O12": {"Vzz_1e21_V_per_m2": 9.87, "asymmetry": 0.15, "isotope": "17O", "quadrupole_coupling_size_MHz": 6.11, "highest_NQR_line_MHz": 1.83}, "O13": {"Vzz_1e21_V_per_m2": 9.78, "asymmetry": 0.15, "isotope": "17O", "quadrupole_coupling_size_MHz": 6.05, "highest_NQR_line_MHz": 1.81}, "O14": {"Vzz_1e21_V_per_m2": 9.45, "asymmetry": 0.4, "isotope": "17O", "quadrupole_coupling_size_MHz": 5.85, "highest_NQR_line_MHz": 1.7}, "O15": {"Vzz_1e21_V_per_m2": 9.49, "asymmetry": 0.78, "isotope": "17O", "quadrupole_coupling_size_MHz": 5.87, "highest_NQR_line_MHz": 1.61}, "O16": {"Vzz_1e21_V_per_m2": 9.77, "asymmetry": 0.09, "isotope": "17O", "quadrupole_coupling_size_MHz": 6.05, "highest_NQR_line_MHz": 1.81}, "O17": {"Vzz_1e21_V_per_m2": 9.4, "asymmetry": 0.03, "isotope": "17O", "quadrupole_coupling_size_MHz": 5.82, "highest_NQR_line_MHz": 1.75}, "O18": {"Vzz_1e21_V_per_m2": 9.59, "asymmetry": 0.69, "isotope": "17O", "quadrupole_coupling_size_MHz": 5.93, "highest_NQR_line_MHz": 1.65}, "O19": {"Vzz_1e21_V_per_m2": 9.64, "asymmetry": 0.7, "isotope": "17O", "quadrupole_coupling_size_MHz": 5.96, "highest_NQR_line_MHz": 1.66}, "O20": {"Vzz_1e21_V_per_m2": 9.96, "asymmetry": 0.18, "isotope": "17O", "quadrupole_coupling_size_MHz": 6.17, "highest_NQR_line_MHz": 1.84}, "O21": {"Vzz_1e21_V_per_m2": 9.72, "asymmetry": 0.05, "isotope": "17O", "quadrupole_coupling_size_MHz": 6.01, "highest_NQR_line_MHz": 1.8}, "O22": {"Vzz_1e21_V_per_m2": 9.34, "asymmetry": 0.34, "isotope": "17O", "quadrupole_coupling_size_MHz": 5.78, "highest_NQR_line_MHz": 1.7}, "O23": {"Vzz_1e21_V_per_m2": 9.76, "asymmetry": 0.65, "isotope": "17O", "quadrupole_coupling_size_MHz": 6.04, "highest_NQR_line_MHz": 1.7}, "O24": {"Vzz_1e21_V_per_m2": 9.32, "asymmetry": 0.08, "isotope": "17O", "quadrupole_coupling_size_MHz": 5.77, "highest_NQR_line_MHz": 1.73}}}, "ground_state": {"method": "r²SCAN+U", "program": "dft", "energy_above_hull_meV_per_atom": 35, "magnetic_order": "ferrimagnetic", "kind_of_order_is_decided_in_this_method": false}, "notes_on_the_results": {"notes": ["By Löwdin's projections, V's d orbitals hold 3.15 electrons, and dxy + dx²−y² − (dxz + dyz)/2 − dz² is −0.54, with z along the axis of Vzz. These counts move charge from anions to cations, so they compare only between sites with like neighbours, and to about 0.03 electron. A positive imbalance makes Vzz more positive, but uneven p orbitals, which aren't counted, often outweigh it.", "Where the asymmetry is near 1, Vzz's sign and axis say little.", "The remaining notes are on the crystal's structure and ground state.", "The crystal's relaxation began in space group R3 with 36 atoms in the primitive cell, and didn't keep that symmetry.", "The magnetic order is undecided, since the lowest states are too close to rank with confidence.", "The electrons with a U may settle in several states, and this is the lowest that a search found in this cell."]}, "run_times": {"this_property": ["r²SCAN+U single point with electric field gradients (36 atoms, 144 k-points, spin-polarised): 4.6 min on 16 vCPUs (AMD EPYC).", "r²SCAN+U single point (36 atoms, 144 k-points, spin-polarised): 3.6 min on 16 vCPUs (AMD EPYC).", "Together these used 2.2 vCPU-hours."]}}